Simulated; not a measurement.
{"molecule": "Rh(hfac)(cod)", "what": "How (1,5-cyclooctadiene)(hexafluoroacetylacetonato)rhodium ionises, takes up an electron and breaks into ions, in the gas", "formula": "C13H13F6O2Rh", "ligands": {"hfac": "hexafluoroacetylacetonato", "cod": "1,5-cyclooctadiene"}, "about": "Each species is calculated as one molecule in vacuum, in its lowest form found. Molecules are chosen to fill series, and some have never been made.", "series": ["The ions of Rh(cod)X, in the gas", "The ions of Rh(hfac)L (L neutral), in the gas", "Ions by the loss of X from Rh(cod)X, in the gas", "Ions by the loss of hfac from Rh(hfac)L (L neutral), in the gas", "Ions by the loss of cod from Rh(cod)X, in the gas", "Ions by the loss of L from Rh(hfac)L (L neutral), in the gas"], "method": {"program": "PySCF 2.15.1, with density fitting. Our own code converges most of its orbitals, by direct minimisation, moves the atoms, and does some of its sums in a faster order.", "structures": "Relaxed in ωB97X-D3(BJ) and def2-TZVP (def2-SVP on C and H past 12 atoms), with core potentials beyond Kr, and with diffuse s and p functions for an anion. Differences of its forces gave the harmonic vibrations. Hirshfeld's charges and spins rest on spherical, spin-restricted Hartree–Fock atoms in their ground configurations, with fractional fillings.", "search": "A neutral's shapes, conformers and spins were searched with the learned potential OrbMol-v2, and then with DFT. Each ion was relaxed in its likely spins, first in def2-SVP, from the neutral's structure, from forms that the potential proposed and, with up to 8 atoms, from stretched and bent ones. It's the lowest form that any start reached, even if its bonds changed. Other isomers weren't searched for, and may lie lower.", "energies": "Differences of single points on those structures, with all electrons and scalar relativity (X2C), in x2c-TZVPPall with diffuse s, p and d functions (on H, x2c-TZVPall with a diffuse s). Each electronic state is the lowest found in ωB97X-D3(BJ), and the other methods start from it. Open shells are unrestricted, and so is a singlet where that was found to lower it. The main method is ωB97M-V, whose VV10 term is added after convergence, and B2GP-PLYP is a double hybrid. Each species has the spin that is lowest in ωB97M-V, unless all three other functionals put another lower. PBE0, and r²SCAN more so, tend to spread a hole or an extra electron too widely, which makes such ions too stable. An anion counts only if it holds its electron, in ωB97M-V and at its own structure, since the energy of one that doesn't depends on the basis.", "shared_terms": "Every method's value includes the same spin–orbit shift, from two-component X2C with Boettger's screening, in a split-valence basis, with 30% exact and 70% non-collinear Slater exchange, whose spin part is scaled where a transition metal's spin would otherwise change. In tests that scaling itself lowered a state by up to 0.14 eV (2% of an ionisation energy), and which states had it isn't recorded. The shift can also miss much of a degenerate level's lowering, which matters most in small radicals of heavy metals. Adiabatic values and thresholds are for 0 K, with the same unscaled zero-point energies. Vertical ones have none. An affinity is positive where the anion lies below the neutral.", "neutrals_whose_search_was_refined_in_PBE0-D3(BJ)_in_dft": ["Rh(hfac)(cod)", "Rh(cod)", "hfac", "Rh(hfac)", "cod"]}, "checks_against_measurements": ["On 24 measured vertical ionisation energies of transition metals' compounds (d⁰ and d¹⁰ halides and oxides, metallocenes and two carbonyls), ωB97M-V is off by a mean of 0.22 eV (2.3%), which passes the limit of 5% that was set beforehand, as do its trends. It had no case like this one, so this counts as unchecked.", "On 23 measured adiabatic ionisation energies of transition metals' compounds (small oxides, carbonyls, Cp compounds and three monofluorides), ωB97M-V is off by a mean of 0.22 eV (2.9%), which passes the limit of 5% that was set beforehand, as do its trends. It had no case like this one, so this counts as unchecked.", "On 36 measured adiabatic electron affinities of transition metals' compounds (mostly oxides and carbonyls, with only two halides), ωB97M-V is off by a mean of 0.20 eV (9.8%), which passes the limit of 12% that was set beforehand, as do its trends. It had no case like this one, so this counts as unchecked.", "On 14 measured vertical detachment energies (two thirds of them of metal halides' closed-shell anions), ωB97M-V is off by a mean of 0.13 eV (2.7%), but that is too few to judge. It gave no value for 1 more. Its mean signed error is -2.0%, and its largest is 0.22 eV. Its differences between related molecules are 17% off, and 5 of the 5 that are clearly not zero have the right sign. The other methods' mean errors are PBE0-D3(BJ) 11.1% on 14, r²SCAN-D4 15.0% on 14, B2GP-PLYP-D3(BJ) 5.4% on 14, CCSD(T) 1.2% on 14.", "On 16 measured thresholds of dissociative ionisation (of halomethanes, three hydrides and three carbonyls), ωB97M-V is off by a mean of 0.25 eV (2.1%), which passes the limit of 3% that was set beforehand, as do its trends. It had no case like this one, so this counts as unchecked.", "Vertical affinities and the other thresholds have no check of their own."], "check_of_the_search": "120 of these molecules, of up to 25 atoms, were drawn at random and calculated again from other starts, with twice the search. Of 63 main-group ones, 59 kept their ionisation energies and adiabatic affinity within 0.05 eV (about 0.5% of an ionisation energy), and in 1 a value changed by over 0.2 eV or only one search found the ion. Of 57 with a transition metal, 54 kept their ionisation energies and adiabatic affinity within 0.05 eV (about 0.5% of an ionisation energy), and in none a value changed by over 0.2 eV or only one search found the ion.", "check_in_a_second_code": "Psi4 1.11 repeated ωB97M-V's single points for 56 small molecules drawn at random, from its own first guess and with no search for the electronic state. Of 99 adiabatic ionisation energies and affinities, 88 agree within 0.02 eV (about 0.2% of an ionisation energy, or 1% of an affinity), and 9 differ by over 0.1 eV. In 8 of those Psi4's total energies are the higher, as they would be if it stopped in a higher state. The median difference is 0.3 meV. ", "doubts": ["Some of these results are doubtful; see the notes after them."], "ionisation": {"vertical_ionisation_energy": {"eV": {"ωB97M-V": 7.76, "PBE0-D3(BJ)": 7.65, "r²SCAN-D4": 7.63, "B2GP-PLYP-D3(BJ)": 8.01}, "agreement": "They agree on its sign, and span 0.38 eV (5% of ωB97M-V's).", "of_which_eV": {"spin–orbit": -0.02}}, "adiabatic_ionisation_energy": {"eV": {"ωB97M-V": 7.5, "PBE0-D3(BJ)": 7.46, "r²SCAN-D4": 7.49, "B2GP-PLYP-D3(BJ)": 7.85}, "agreement": "They agree on its sign, and span 0.39 eV (5% of ωB97M-V's).", "of_which_eV": {"zero-point": 0.02, "spin–orbit": -0.02}}, "the_ion's_relaxation_from_the_neutral's_structure_in_ωB97M-V_eV": -0.27, "the_orbital_that_is_emptied_in_ωB97M-V": {"percent_on": {"Rh 4d": 86, "Rh 5s": 5}, "rms_radius_Å": 1.2, "without_that_electron_it_is_a": "doublet"}}, "attachment": {"vertical_electron_affinity": {"eV": {"ωB97M-V": 0.94, "PBE0-D3(BJ)": 1.06, "r²SCAN-D4": 1.08, "B2GP-PLYP-D3(BJ)": 0.9}, "agreement": "They agree on its sign, and span 0.18 eV (19% of ωB97M-V's).", "of_which_eV": {"spin–orbit": 0.0}}, "adiabatic_electron_affinity": {"eV": {"ωB97M-V": 1.42, "PBE0-D3(BJ)": 1.5, "r²SCAN-D4": 1.61, "B2GP-PLYP-D3(BJ)": 1.4}, "agreement": "They agree on its sign, and span 0.21 eV (15% of ωB97M-V's).", "of_which_eV": {"zero-point": 0.11, "spin–orbit": 0.0}}, "anion's_vertical_detachment_energy": {"eV": {"ωB97M-V": 1.78, "PBE0-D3(BJ)": 1.84, "r²SCAN-D4": 1.82, "B2GP-PLYP-D3(BJ)": 1.66}, "agreement": "They agree on its sign, and span 0.18 eV (10% of ωB97M-V's).", "of_which_eV": {"spin–orbit": 0.0}}, "the_ion's_relaxation_from_the_neutral's_structure_in_ωB97M-V_eV": -0.37, "the_extra_electron's_orbital_in_the_relaxed_anion_in_ωB97M-V": {"percent_on": {"C 2p": 60, "O 2p": 30, "F 2p": 4, "beyond the free atoms' filled and partly filled shells": 4}, "rms_radius_Å": 2.0, "without_that_electron_it_is_a": "singlet"}}, "breaking": {"a_threshold_is": "The least energy that an electron has to bring, for two parts at rest in their lowest forms. An ion can appear later than that, since no barrier or rate of breaking is calculated, and attachment happens only at the molecule's resonances, which aren't calculated either. A negative threshold means that the step gives out energy. To break a bond into neutrals or an ion pair, an electron usually has to excite the molecule first, which can take several eV more than the energy given. Only the breaks that are listed were calculated, and another, such as one within a ligand or the loss of H2 or HX, may need less.", "breaks": [{"parts": [{"species": "Rh(cod)", "name": "(1,5-cyclooctadiene)rhodium", "spins": {"Rh(cod)": "doublet", "Rh(cod)⁺": "singlet", "Rh(cod)⁻": "singlet"}, "in_ωB97M-V_eV": {"adiabatic ionisation energy": 5.95, "adiabatic electron affinity": 0.02}}, {"species": "hfac", "name": "the neutral radical of the hexafluoroacetylacetonato ligand", "spins": {"hfac": "doublet", "hfac⁺": "singlet", "hfac⁻": "singlet"}, "in_ωB97M-V_eV": {"adiabatic ionisation energy, to hfac⁺ (rearranged)": 9.98, "adiabatic electron affinity": 4.0}, "notes": ["hfac⁺ has 1 new C–O contact at a bonding distance (1.57 Å).", "In the search's def2-SVP, the lowest form with the neutral's bonds is a triplet 0.9 eV higher, which may not be a minimum.", "In ωB97M-V the form found of hfac⁺ lies 0.07 eV above CF3C(O)CHCO and CF3⁺, so it's at best metastable, and a loose complex of those would be lower."]}], "thresholds": [{"bond dissociation energy at 0 K": "Rh(hfac)(cod) → Rh(cod) + hfac", "eV": {"ωB97M-V": 4.7, "PBE0-D3(BJ)": 4.65, "r²SCAN-D4": 4.84, "B2GP-PLYP-D3(BJ)": 4.98}, "agreement": "They agree on its sign, and span 0.33 eV (7% of ωB97M-V's).", "of_which_eV": {"zero-point": -0.19, "spin–orbit": 0.0}}, {"dissociative ionisation": "e⁻ + Rh(hfac)(cod) → Rh(cod)⁺ + hfac + 2 e⁻", "eV": {"ωB97M-V": 10.65, "PBE0-D3(BJ)": 10.57, "r²SCAN-D4": 10.75, "B2GP-PLYP-D3(BJ)": 10.93}, "agreement": "They agree on its sign, and span 0.36 eV (3% of ωB97M-V's).", "of_which_eV": {"zero-point": -0.13, "spin–orbit": 0.0}, "dissociation_energy_of_Rh(hfac)(cod)⁺_into_these_in_ωB97M-V_eV": 3.15}, {"dissociative ionisation": "e⁻ + Rh(hfac)(cod) → Rh(cod) + hfac⁺ (rearranged) + 2 e⁻", "eV": {"ωB97M-V": 14.68, "PBE0-D3(BJ)": 14.7, "r²SCAN-D4": 14.91, "B2GP-PLYP-D3(BJ)": 14.94}, "agreement": "They agree on its sign, and span 0.26 eV (2% of ωB97M-V's).", "of_which_eV": {"zero-point": -0.16, "spin–orbit": 0.0}, "dissociation_energy_of_Rh(hfac)(cod)⁺_into_these_in_ωB97M-V_eV": 7.18}, {"dissociative attachment": "e⁻ + Rh(hfac)(cod) → Rh(cod)⁻ + hfac", "eV": {"ωB97M-V": 4.68, "PBE0-D3(BJ)": 4.67, "r²SCAN-D4": 4.74, "B2GP-PLYP-D3(BJ)": 4.68}, "agreement": "They agree on its sign, and span 0.07 eV (1% of ωB97M-V's).", "of_which_eV": {"zero-point": -0.3, "spin–orbit": 0.0}, "dissociation_energy_of_Rh(hfac)(cod)⁻_into_these_in_ωB97M-V_eV": 6.1}, {"dissociative attachment": "e⁻ + Rh(hfac)(cod) → Rh(cod) + hfac⁻", "eV": {"ωB97M-V": 0.7, "PBE0-D3(BJ)": 0.67, "r²SCAN-D4": 0.82, "B2GP-PLYP-D3(BJ)": 0.81}, "agreement": "They agree on its sign, and span 0.15 eV (21% of ωB97M-V's).", "of_which_eV": {"zero-point": -0.19, "spin–orbit": 0.0}, "dissociation_energy_of_Rh(hfac)(cod)⁻_into_these_in_ωB97M-V_eV": 2.12}, {"ion pair": "e⁻ + Rh(hfac)(cod) → Rh(cod)⁺ + hfac⁻ + e⁻", "eV": {"ωB97M-V": 6.65, "PBE0-D3(BJ)": 6.58, "r²SCAN-D4": 6.73, "B2GP-PLYP-D3(BJ)": 6.76}, "agreement": "They agree on its sign, and span 0.18 eV (3% of ωB97M-V's).", "of_which_eV": {"zero-point": -0.12, "spin–orbit": 0.0}}]}, {"parts": [{"species": "Rh(hfac)", "name": "(hexafluoroacetylacetonato)rhodium", "spins": {"Rh(hfac)": "triplet", "Rh(hfac)⁺": "doublet", "Rh(hfac)⁻": "doublet"}, "in_ωB97M-V_eV": {"adiabatic ionisation energy": 8.15, "adiabatic electron affinity": 1.54}}, {"species": "cod", "name": "1,5-cyclooctadiene", "spins": {"cod": "singlet", "cod⁺": "doublet"}, "in_ωB97M-V_eV": {"adiabatic ionisation energy": 8.54}, "notes": ["No form of cod⁻ was found that holds its electron and lies less than 1 eV above cod, in ωB97X-D3(BJ) and without zero-point energy."]}], "thresholds": [{"bond dissociation energy at 0 K": "Rh(hfac)(cod) → Rh(hfac) + cod", "eV": {"ωB97M-V": 3.59, "PBE0-D3(BJ)": 3.83, "r²SCAN-D4": 4.22, "B2GP-PLYP-D3(BJ)": 4.22}, "agreement": "They agree on its sign, and span 0.63 eV (18% of ωB97M-V's).", "of_which_eV": {"zero-point": -0.11, "spin–orbit": -0.04}}, {"dissociative ionisation": "e⁻ + Rh(hfac)(cod) → Rh(hfac)⁺ + cod + 2 e⁻", "eV": {"ωB97M-V": 11.74, "PBE0-D3(BJ)": 11.84, "r²SCAN-D4": 12.04, "B2GP-PLYP-D3(BJ)": 12.4}, "agreement": "They agree on its sign, and span 0.66 eV (6% of ωB97M-V's).", "of_which_eV": {"zero-point": -0.08, "spin–orbit": -0.06}, "dissociation_energy_of_Rh(hfac)(cod)⁺_into_these_in_ωB97M-V_eV": 4.23}, {"dissociative ionisation": "e⁻ + Rh(hfac)(cod) → Rh(hfac) + cod⁺ + 2 e⁻", "eV": {"ωB97M-V": 12.13, "PBE0-D3(BJ)": 12.17, "r²SCAN-D4": 12.46, "B2GP-PLYP-D3(BJ)": 12.74}, "agreement": "They agree on its sign, and span 0.61 eV (5% of ωB97M-V's).", "of_which_eV": {"zero-point": -0.17, "spin–orbit": -0.04}, "dissociation_energy_of_Rh(hfac)(cod)⁺_into_these_in_ωB97M-V_eV": 4.62}, {"dissociative attachment": "e⁻ + Rh(hfac)(cod) → Rh(hfac)⁻ + cod", "eV": {"ωB97M-V": 2.05, "PBE0-D3(BJ)": 2.11, "r²SCAN-D4": 2.23, "B2GP-PLYP-D3(BJ)": 2.81}, "agreement": "They agree on its sign, and span 0.76 eV (37% of ωB97M-V's).", "of_which_eV": {"zero-point": -0.18, "spin–orbit": -0.02}, "dissociation_energy_of_Rh(hfac)(cod)⁻_into_these_in_ωB97M-V_eV": 3.47}, {"ion pair": "e⁻ + Rh(hfac)(cod) → Rh(hfac)⁻ + cod⁺ + e⁻", "eV": {"ωB97M-V": 10.59, "PBE0-D3(BJ)": 10.45, "r²SCAN-D4": 10.48, "B2GP-PLYP-D3(BJ)": 11.33}, "agreement": "They agree on its sign, and span 0.88 eV (8% of ωB97M-V's).", "of_which_eV": {"zero-point": -0.25, "spin–orbit": -0.02}}]}], "notes": ["In ωB97M-V the lowest dissociative ionisation here is e⁻ + Rh(hfac)(cod) → Rh(cod)⁺ + hfac + 2 e⁻, at 10.65 eV. It's the lowest in the other methods too.", "In ωB97M-V the lowest dissociative attachment here is e⁻ + Rh(hfac)(cod) → Rh(cod) + hfac⁻, at 0.70 eV. It's the lowest in the other methods too."]}, "structures": [{"species": "Rh(hfac)(cod)", "spin": "singlet", "in_ωB97X-D3(BJ)": {"parts": [{"part": "Rh", "count": 1, "Hirshfeld_charge_e": 0.34}, {"part": "hfac", "count": 1, "distances_Å": {"Rh–O": [2.069, 2.069]}, "Hirshfeld_charge_e": -0.34}, {"part": "cod", "count": 1, "distances_Å": {"Rh–C": [2.094, 2.094, 2.109, 2.11]}, "Hirshfeld_charge_e": 0.0}], "angles_degrees": {"O–Rh–O": [90], "O–Rh–cod": [135]}, "zero_point_energy_eV": 6.912, "atoms_Å": "Rh 0.000 0.000 0.000; F -4.641 0.955 0.266; C -3.931 1.805 -0.494; F -4.429 3.038 -0.303; F -4.127 1.478 -1.780; C -2.428 1.700 -0.141; O -1.963 0.553 -0.351; C -1.778 2.839 0.356; C -0.421 2.851 0.707; C 0.191 4.172 1.229; F 0.775 3.974 2.420; F 1.127 4.612 0.372; F -0.721 5.147 1.377; O 0.418 1.918 0.653; H -2.352 3.754 0.473; C 2.232 -1.113 -1.619; C 1.137 -2.182 -1.783; C -0.196 -1.717 -1.210; C -0.627 -1.996 0.096; C 0.172 -2.736 1.150; C 1.627 -2.246 1.242; C 1.745 -0.764 0.908; C 2.043 -0.272 -0.372; H 3.237 -1.572 -1.626; H 2.200 -0.430 -2.482; H 1.435 -3.126 -1.302; H 1.009 -2.415 -2.850; H -0.973 -1.469 -1.942; H -1.707 -1.956 0.277; H -0.327 -2.567 2.117; H 0.133 -3.826 0.969; H 2.009 -2.417 2.260; H 2.281 -2.826 0.574; H 1.951 -0.096 1.752; H 2.470 0.737 -0.425"}}, {"species": "Rh(hfac)(cod)⁺", "spin": "doublet", "⟨S²⟩_in_ωB97M-V": 0.75, "spins_relaxed": ["doublet", "quartet"], "starts_relaxed": {"by the learned potential": 30, "by DFT": 4}, "in_ωB97X-D3(BJ)": {"parts": [{"part": "Rh", "count": 1, "Hirshfeld_charge_e": 0.6, "Hirshfeld_spin": 0.95}, {"part": "hfac", "count": 1, "distances_Å": {"Rh–O": [2.007, 2.007]}, "Hirshfeld_charge_e": -0.13, "Hirshfeld_spin": 0.03}, {"part": "cod", "count": 1, "distances_Å": {"Rh–C": [2.197, 2.198, 2.212, 2.213]}, "Hirshfeld_charge_e": 0.53, "Hirshfeld_spin": 0.02}], "angles_degrees": {"O–Rh–O": [91], "O–Rh–cod": [134]}, "zero_point_energy_eV": 6.931, "atoms_Å": "Rh 0.000 0.000 0.000; F -2.593 1.473 -4.395; C -1.933 0.473 -3.809; F -0.860 0.173 -4.549; F -2.732 -0.598 -3.754; C -1.478 0.842 -2.376; O -0.804 -0.088 -1.836; C -1.832 2.079 -1.834; C -1.454 2.474 -0.549; C -1.909 3.851 -0.007; F -2.614 4.534 -0.910; F -0.835 4.569 0.335; F -2.667 3.664 1.081; O -0.753 1.837 0.295; H -2.428 2.762 -2.436; C -0.221 -2.650 1.368; C 0.365 -1.782 2.496; C 0.378 -0.300 2.160; C 1.446 0.391 1.609; C 2.757 -0.202 1.140; C 2.619 -1.573 0.454; C 1.380 -1.678 -0.421; C 0.155 -2.192 -0.024; H 0.080 -3.705 1.491; H -1.320 -2.648 1.434; H -0.243 -1.921 3.402; H 1.380 -2.104 2.762; H -0.416 0.314 2.605; H 1.418 1.485 1.689; H 3.218 0.515 0.443; H 3.448 -0.265 1.999; H 2.616 -2.389 1.188; H 3.500 -1.741 -0.182; H 1.528 -1.565 -1.502; H -0.543 -2.469 -0.824"}}, {"species": "Rh(hfac)(cod)⁻", "spin": "doublet", "⟨S²⟩_in_ωB97M-V": 0.78, "spins_relaxed": ["doublet", "quartet"], "starts_relaxed": {"by the learned potential": 26, "by DFT": 4}, "in_ωB97X-D3(BJ)": {"parts": [{"part": "Rh", "count": 1, "Hirshfeld_charge_e": 0.45, "Hirshfeld_spin": 0.01}, {"part": "hfac", "count": 1, "distances_Å": {"Rh–O": [2.03, 2.031]}, "Hirshfeld_charge_e": -1.1, "Hirshfeld_spin": 0.98}, {"part": "cod", "count": 1, "distances_Å": {"Rh–C": [2.078, 2.078, 2.095, 2.095]}, "Hirshfeld_charge_e": -0.34, "Hirshfeld_spin": 0.01}], "angles_degrees": {"O–Rh–O": [93], "O–Rh–cod": [133]}, "zero_point_energy_eV": 6.801, "atoms_Å": "Rh 0.000 0.000 0.000; F 2.706 2.277 4.026; C 1.957 2.490 2.914; F 2.698 3.316 2.118; F 0.897 3.249 3.315; C 1.536 1.229 2.214; O 0.772 1.471 1.166; C 1.967 -0.012 2.692; C 1.654 -1.247 2.118; C 2.169 -2.515 2.739; F 2.939 -2.313 3.840; F 1.167 -3.355 3.133; F 2.930 -3.255 1.882; O 0.920 -1.478 1.047; H 2.595 -0.016 3.582; C -2.624 -0.808 -1.290; C -2.818 0.612 -0.727; C -1.501 1.339 -0.520; C -0.461 1.422 -1.468; C -0.552 0.821 -2.867; C 0.038 -0.601 -2.912; C -0.111 -1.333 -1.590; C -1.300 -1.415 -0.836; H -2.672 -0.800 -2.392; H -3.455 -1.453 -0.961; H -3.503 1.202 -1.368; H -3.306 0.540 0.259; H -1.507 2.100 0.270; H 0.259 2.239 -1.337; H -1.601 0.818 -3.204; H -0.012 1.467 -3.580; H -0.403 -1.186 -3.743; H 1.118 -0.532 -3.123; H 0.650 -2.097 -1.391; H -1.365 -2.233 -0.110"}}], "notes_on_the_results": {"doubts": ["The double hybrid lies 0.74 eV outside the other functionals' range for e⁻ + Rh(hfac)(cod) → Rh(hfac)⁻ + cod⁺ + e⁻. Either side may be wrong, as where one determinant describes a species badly.", "The methods disagree on the spin of Rh(cod)⁻: the triplet is lower in PBE0-D3(BJ) and r²SCAN-D4, by up to 0.18 eV. The relaxed Rh(cod)⁻ is taken as the singlet in every method.", "The singlet of Rh(hfac) lies too close to its triplet to be sure of its spin.", "In ωB97M-V, Rh(hfac)⁻ is a mixture of spins (⟨S²⟩ is 1.36, against 0.75 for a pure doublet), and no energy is corrected for that."]}, "run_times": ["ωB97X-D3(BJ) relaxations of a neutral species, with its vibrations, and its single points in four functionals and with spin–orbit coupling, and its ions at that structure, its Hartree–Fock orbitals and its dipole in small fields, in PySCF (35 atoms): 4,620 s on 32 vCPUs (AMD EPYC).", "search over the ions' shapes, conformers and spins, with the learned potential OrbMol-v2, 5 runs (14 to 35 atoms): 55 to 247 s each on 4 vCPUs (AMD EPYC, Intel Xeon).", "ωB97X-D3(BJ) relaxations of a cation, with its vibrations, and its single points in four functionals and with spin–orbit coupling, in PySCF (35 atoms): 8,611 s on 32 vCPUs (AMD EPYC).", "ωB97X-D3(BJ) relaxations of an anion, with its vibrations, and its single points in four functionals and with spin–orbit coupling, in PySCF (35 atoms): 7,334 s on 32 vCPUs (AMD EPYC).", "ωB97X-D3(BJ) relaxations of a neutral species, with its vibrations, and its single points in four functionals and with spin–orbit coupling, and its ions at that structure, its Hartree–Fock orbitals and its dipole in small fields, in PySCF, 2 runs (20 to 21 atoms): 596 to 2,645 s each on 8 vCPUs (AMD EPYC).", "ωB97X-D3(BJ) relaxations of a cation, with its vibrations, and its single points in four functionals and with spin–orbit coupling, in PySCF, 2 runs (20 to 21 atoms): 1,053 to 1,079 s each on 8 vCPUs (AMD EPYC, Intel Xeon).", "ωB97X-D3(BJ) relaxations of an anion, with its vibrations, and its single points in four functionals and with spin–orbit coupling, in PySCF (21 atoms): 1,604 s on 8 vCPUs (AMD EPYC).", "ωB97X-D3(BJ) relaxations of a neutral species, with its vibrations, and its single points in four functionals and with spin–orbit coupling, and its ions at that structure, its Hartree–Fock orbitals and its dipole in small fields, in PySCF, 2 runs (14 to 15 atoms): 1,378 to 3,465 s each on 16 vCPUs (AMD EPYC).", "ωB97X-D3(BJ) relaxations of a cation, with its vibrations, and its single points in four functionals and with spin–orbit coupling, in PySCF, 2 runs (14 to 15 atoms): 1,197 to 2,645 s each on 16 vCPUs (AMD EPYC).", "ωB97X-D3(BJ) relaxations of an anion, with its vibrations, and its single points in four functionals and with spin–orbit coupling, in PySCF, 2 runs (14 to 15 atoms): 806 to 3,247 s each on 16 vCPUs (AMD EPYC).", "ωB97X-D3(BJ) relaxations of an anion, in PySCF (20 atoms): 167 s on 8 vCPUs (AMD EPYC)."]}